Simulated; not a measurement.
{"formula": "La2ZnPdO6", "space_group": "P2_1/c", "property": "point defect", "of": {"defect": "Al on Zn's site"}, "method": {"name": "HSE06 supercell at one k-point, with the atoms held where r²SCAN left them after a search in PBEsol, and corrected for its size", "program": "VASP 6.6.1, with our DFT code for the band gap and the permittivities, and pydefect 0.10.1 for the correction"}, "notes": ["Charges from +1 to −1 were calculated, in a supercell of 80 atoms whose images lie 11.2 Å apart. There, at one mean-value k-point, away from Γ, VASP relaxed eight defect structures with PBEsol, and then, with r²SCAN, the best at each charge that the defect held. A relaxation stops, often at its first step in the second functional, once it is predicted to gain under 4 meV more in the first or 8 meV in the second, and that gain is counted. One that runs out of steps may have up to 50 meV left. The size correction (after Kumagai and Oba) uses a static permittivity of 22 to 23 by axis.", "Only the nearest neighbours are listed, so longer bonds may be left out.", "In such a compound of Pd, HSE06's gap may be too wide as well as too narrow, and the levels' depths err with it.", "The remaining notes are on the crystal's structure and ground state.", "The gap of an oxide of Zn, Cd, In or tetravalent Sn in r²SCAN is often half the real one."], "caution": "Some of these results are doubtful; see the notes after them.", "values": {"host_band_gap_eV": 2.94, "stable_charges": [1, 0], "further_charges_may_be_stable": true, "transition_levels": [{"charges": "+1/0", "above_valence_band_eV": 2.19, "below_conduction_band_eV": 0.75}]}, "structure": {"cell": {"a": 5.583, "b": 5.652, "c": 9.673, "beta": 125.22}, "sites": [["La", "4e", 0.2594, 0.0451, 0.7496], ["Zn", "2a", 0, 0, 0], ["Pd", "2d", 0.5, 0, 0.5], ["O", "4e", 0.169, 0.0186, 0.253], ["O", "4e", 0.2573, 0.7064, 0.0448], ["O", "4e", 0.3409, 0.213, 0.0456]], "relaxed_in": "r²SCAN", "starting_structure": "a calculated one from the Alexandria database"}, "ground_state": {"method": "r²SCAN", "program": "our DFT code", "energy_above_hull_meV_per_atom": 0, "magnetic_order": "none"}, "notes_on_the_results": {"notes": ["VASP then ran HSE06 on three of the defect's structures and on the perfect cell, with the atoms held. Those are the states that were stable in r²SCAN or might become so, and the hybrid hasn't tested any other charge. The valence-band top is the perfect cell's highest level, moved by r²SCAN's step from its k-point to the true top, and the gap of 2.9 eV is HSE06's by our DFT code.", "As the Fermi level rises through the gap, the defect's charge goes from +1 to 0. (+1/0) lies 2.19 eV above the valence-band top and 0.75 eV below the conduction-band bottom. No negative state was found to be stable in the gap (but no starting structure put a second electron into the first one's distortion).", "Counting from the valence-band top, the study from r²SCAN's energies, in the same gap, has (+1/0) at 2.36 eV. That study's energy at a charge of 0 isn't plain r²SCAN's, whose self-interaction tends to spread a carrier. The trapped electron's energy is taken from its orbital, as calculated in the same structure without that carrier. Not all of that study's levels are settled.", "At a charge of +1, it has 6 O at 1.95 Å, where Zn had 6 O at 2.07 Å. At a charge of 0, with one unpaired electron and 61% of the atoms' spin on one Pd, it has 6 O at 1.85 to 1.98 Å, where Zn had 6 O at 2.07 Å.", "At a charge of 0, HSE06 leaves a force of 0.7 eV/Å, net of any in the perfect cell, on an atom, so that state might gain up to some tenths of an eV by relaxing. With self-interaction taken out, the study in r²SCAN traps an electron 0.58 eV from the conduction-band bottom, at a charge of 0. Methods can differ by half an eV or more on such a carrier, even on one structure.", "At a charge of −1 the extra electrons spread widely from each of the search's usual starting structures that settled in PBEsol, whose conduction band lies too low. So three distorted starting structures were relaxed again at a k-point where that band lies 0.17 eV higher. None gave a settled structure with those electrons localised in the gap. A DX centre isn't ruled out."], "on_the_method": {"known_error": "Twenty donors' levels were 0.13 eV from measured ones on average, but the eight deeper than 0.1 eV were 0.3 off and the worst 1.2."}}, "run_times": {"this_property": ["Our DFT code, r²SCAN single point (20 atoms, 36 k-points): 16 s on 4 vCPUs (Intel Xeon).", "Our DFT code, HSE06 single point (20 atoms, 32 k-points): 1.9 min on 16 vCPUs (Intel Xeon).", "Our DFT code, r²SCAN single point with band energies (20 atoms, 72 k-points, bands at 4 k-points): 24 s on 4 vCPUs (Intel Xeon).", "Our DFT code, r²SCAN DFPT Γ-point phonons, permittivity and Born charges with their ground state (20 atoms, 75 k-points, further k-points of its own for the field's response): 82 s on 16 vCPUs (Intel Xeon).", "pydefect, finite-size charge corrections, 13 runs: 1 to 3 s each on 4 vCPUs (AMD EPYC), summing to 26 s.", "Its runs, timed or not, include those on the perfect crystal, and the semilocal search for the defect's structures."]}}